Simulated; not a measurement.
{"formula": "Sr4LaMn5O15", "space_group": "P-1", "property": "relaxed structure and formation energy", "method": {"name": "r²SCAN+U (U = 1.7 eV on Mn)", "program": "dft", "known_error": "On oxides and halides with a U in our tests, it missed measured formation enthalpies by 0.03 eV per atom and volumes by 1% on average. Its competing phases and elements may have used any of our builds. Put on one zero, their energies agreed within 0.13 meV per atom in nine of ten, but about one magnetic run in fifty ended in another state."}, "notes": ["A learned potential took the relaxation's first steps, and DFT finished it. No distortion of lower symmetry was looked for, except any that an order of spins or orbitals brings, so the crystal may be unstable against one.", "The hull is built from a list of measured and predicted phases of these elements, in the same method. Most of those were relaxed by a learned potential and then loosely by DFT, which in a few left the potential's cell as it was.", "The energies of the metals with a U, and of O₂, F₂ and Cl₂, each have a shift that is fitted to measured formation enthalpies.", "The states at the Fermi level are averaged over about 0.1 eV.", "A label such as Sr1 counts that element's sites, in the structure's order.", "The formation energy is relative to fcc Sr (ferromagnetic in r²SCAN, unlike the real metal; the moments lower that metal by about 8 meV per Sr atom), double hcp La, Mn's fitted energy and O₂'s fitted energy.", "r²SCAN+U can choose the wrong magnetic order, or give one to a crystal that really has none."], "caution": "Some of these results are doubtful; see the notes after them.", "values": {"formation_energy_eV_per_atom": -2.635, "energy_above_hull_meV_per_atom": 15, "band_gap_eV": 0.0, "states_at_fermi_level_per_eV_per_atom": 0.1, "unenhanced_sommerfeld_coefficient_mJ_per_K2_per_mol_of_atoms": 0.24, "density_g_per_cm3": 5.95, "volume_Å3_per_atom": 11.2, "magnetic_order": "antiferromagnetic", "kind_of_order_is_decided_in_this_method": true, "net_moment_μB_per_formula_unit": 0.0, "dimensions_of_bonding": 3, "is_polar": false, "nearest_neighbours_Å": {"Mn–O": 1.88, "La–O": 2.64, "Sr–O": 2.67}, "neighbours": {"Sr1 and Sr2": "12 O at 2.67 to 2.76 Å [SrO₁₂ cuboctahedron]", "La": "12 O at 2.64 to 2.70 Å [LaO₁₂ cuboctahedron]", "Mn1, Mn2 and Mn3": "6 O at 1.88 to 1.94 Å [MnO₆ octahedron]", "O1": "2 Mn at 1.94 Å (180° apart), 2 La at 2.70 Å and 2 Sr at 2.71 Å", "O2, O3 and O8": "2 Mn at 1.88 to 1.93 Å (178 to 180° apart) and 4 Sr at 2.67 to 2.71 Å", "O4, O5, O6, O7 and O9": "2 Mn at 1.89 to 1.94 Å (176 to 178° apart), 1 La at 2.64 to 2.69 Å and 3 Sr at 2.69 to 2.76 Å"}, "shortest_distances_of_other_pairs_Å": {"Sr–Mn": 3.29, "La–Mn": 3.31, "Mn–Mn": 3.77, "Sr–Sr": 3.77, "Sr–La": 3.8}, "lowest_mixture_of_other_formulas": [{"formula": "SrMnO3", "space_group": "C222_1", "share_of_atoms": 0.6, "formation_energy_eV_per_atom": -2.551, "structure_is_from": "the Materials Project"}, {"formula": "SrLaMn2O6", "space_group": "I-42m", "share_of_atoms": 0.4, "formation_energy_eV_per_atom": -2.801, "structure_is_from": "the Materials Project"}], "energy_above_that_mixture_meV_per_atom": 15}, "structure": {"cell": {"a": 5.393, "b": 6.627, "c": 8.585, "alpha": 74.36, "beta": 71.98, "gamma": 89.34}, "sites": [["Sr", "2i", 0.2007, 0.7997, 0.5988], ["Sr", "2i", 0.3995, 0.5975, 0.2014], ["La", "1a", 0, 0, 0], ["Mn", "1c", 0, 0.5, 0], ["Mn", "2i", 0.2006, 0.3017, 0.5986], ["Mn", "2i", 0.3991, 0.0998, 0.2018], ["O", "1d", 0.5, 0, 0], ["O", "1g", 0, 0.5, 0.5], ["O", "1h", 0.5, 0.5, 0.5], ["O", "2i", 0.0986, 0.3955, 0.8032], ["O", "2i", 0.1009, 0.9012, 0.2923], ["O", "2i", 0.1989, 0.2966, 0.098], ["O", "2i", 0.2943, 0.7051, 0.9022], ["O", "2i", 0.299, 0.1962, 0.401], ["O", "2i", 0.3935, 0.0995, 0.7058]], "relaxed_in": "r²SCAN+U (U = 1.7 eV on Mn)", "before_relaxation": {"source": "a calculated one from the Materials Project", "space_group": "P1", "cell": {"a": 5.506, "b": 8.614, "c": 13.459, "alpha": 75.3, "beta": 89.18, "gamma": 71.68}, "sites": [["Sr", "1a", 0, 0, 0], ["Sr", "1a", 0.0003, 0.002, 0.4985], ["Sr", "1a", 0.2003, 0.6038, 0.3982], ["Sr", "1a", 0.2007, 0.6033, 0.8988], ["Sr", "1a", 0.4021, 0.1995, 0.3006], ["Sr", "1a", 0.4018, 0.2019, 0.7989], ["Sr", "1a", 0.6003, 0.8049, 0.6973], ["Sr", "1a", 0.6022, 0.802, 0.1998], ["La", "1a", 0.7988, 0.4043, 0.598], ["La", "1a", 0.8012, 0.3994, 0.1021], ["Mn", "1a", 0.0017, 0.0021, 0.7501], ["Mn", "1a", 0.0031, 0.9994, 0.2499], ["Mn", "1a", 0.198, 0.6049, 0.6484], ["Mn", "1a", 0.2029, 0.6013, 0.1498], ["Mn", "1a", 0.3989, 0.2031, 0.5488], ["Mn", "1a", 0.4018, 0.1991, 0.0493], ["Mn", "1a", 0.5992, 0.8029, 0.948], ["Mn", "1a", 0.5999, 0.8033, 0.448], ["Mn", "1a", 0.8014, 0.4019, 0.3494], ["Mn", "1a", 0.8022, 0.4025, 0.8499], ["O", "1a", 0.0012, 0.4979, 0.2491], ["O", "1a", 0.0922, 0.3042, 0.4508], ["O", "1a", 0.0919, 0.8094, 0.6911], ["O", "1a", 0.1056, 0.8017, 0.1994], ["O", "1a", 0.1078, 0.3006, 0.9548], ["O", "1a", 0.1875, 0.1146, 0.6456], ["O", "1a", 0.1957, 0.107, 0.1518], ["O", "1a", 0.2906, 0.4067, 0.5941], ["O", "1a", 0.2934, 0.9049, 0.8463], ["O", "1a", 0.3028, 0.902, 0.3494], ["O", "1a", 0.313, 0.3957, 0.1058], ["O", "1a", 0.4069, 0.6958, 0.5468], ["O", "1a", 0.4133, 0.6887, 0.0532], ["O", "1a", 0.4867, 0.507, 0.7401], ["O", "1a", 0.4984, 0.0011, 0.5004], ["O", "1a", 0.5059, 0.9974, 0.0028], ["O", "1a", 0.5121, 0.4986, 0.2487], ["O", "1a", 0.601, 0.3053, 0.4502], ["O", "1a", 0.6054, 0.3024, 0.9551], ["O", "1a", 0.6856, 0.1171, 0.6443], ["O", "1a", 0.703, 0.5988, 0.4018], ["O", "1a", 0.7044, 0.5988, 0.9023], ["O", "1a", 0.7142, 0.1039, 0.1531], ["O", "1a", 0.802, 0.9034, 0.8474], ["O", "1a", 0.8029, 0.9018, 0.3499], ["O", "1a", 0.8929, 0.209, 0.7944], ["O", "1a", 0.8941, 0.697, 0.5471], ["O", "1a", 0.9014, 0.2052, 0.2968], ["O", "1a", 0.9203, 0.6857, 0.0555], ["O", "1a", 0.9949, 0.5052, 0.7423]]}}, "notes_on_the_results": {"notes": ["The crystal's relaxation began in space group P1 with 50 atoms in the primitive cell, and ended within 0.03 Å of the higher symmetry of space group P-1.", "Through its 12 O, Sr1 shares faces with 5 Sr, 1 La and 8 Mn, and corners with 9 Sr and 3 La. Through its 12 O, Sr2 shares faces with 4 Sr, 2 La and 8 Mn, and corners with 10 Sr and 2 La. Through its 12 O, La shares faces with 6 Sr and 8 Mn, and corners with 10 Sr and 2 La. Through their 6 O, Mn1 and Mn3 each share faces with 6 Sr and 2 La, and corners with 6 Mn (Mn–O–Mn 176 to 180°). Through its 6 O, Mn2 shares faces with 7 Sr and 1 La, and corners with 6 Mn (Mn–O–Mn 176 to 180°).", "No other structure of this formula was found to lie lower.", "Occupations of the d shells' natural orbitals, out of 1 for each spin, with U = 1.7 eV on Mn: Mn2, majority 1.00, 0.99 × 2, 0.60, 0.47 and minority 0.28, 0.26, 0.14 × 2, 0.13; Mn3, majority 0.99 × 3, 0.58, 0.48 and minority 0.28, 0.27, 0.14 × 2, 0.13; Mn1, majority 1.00, 0.99 × 2, 0.57, 0.48 and minority 0.28, 0.27, 0.14 × 2, 0.13.", "The electrons with a U may settle in several states, and this is the lowest that a search found in this cell.", "The crystal comes out as a metal with its U, which suits insulators: a U favours moments, and an order of charges or orbitals that would open a gap can be missed."]}, "run_times": {"relaxation_and_ground_state": ["The learned potential PET-OMat, first guess at the structure, which DFT may not use (50 atoms): 15 s on 4 vCPUs (AMD EPYC).", "r²SCAN+U single point, 105 runs: from 39 s (100 atoms, 8 k-points, spin-polarised, light settings) to 6.0 min (100 atoms, 32 k-points, spin-polarised, light settings) on 16 vCPUs (Intel Xeon), summing to 4.3 h.", "r²SCAN+U search for the lowest filling of the orbitals, 2 runs (spin-polarised, light settings): 2.7 min (50 atoms, 6 k-points) and 2.7 min (100 atoms, 4 k-points) on 16 vCPUs (Intel Xeon).", "r²SCAN+U relaxation, 14 runs (spin-polarised): from 11 min (50 atoms, 80 k-points, 11 steps) to 22 min (50 atoms, 80 k-points, 18 steps) on 16 vCPUs (Intel Xeon), summing to 3.5 h.", "r²SCAN+U relaxation (100 atoms, 90 k-points, spin-polarised, 11 steps): 18 min on 32 vCPUs (Intel Xeon).", "r²SCAN+U single point with band energies (50 atoms, 180 k-points, bands at 259 k-points, spin-polarised): 16 min on 16 vCPUs (Intel Xeon).", "Together these used 140 vCPU-hours."]}}